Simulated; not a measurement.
{"formula": "SrCa3Si2", "space_group": "Pmc2_1", "property": "orbital make-up of the electronic states", "method": {"name": "r²SCAN, with Löwdin's projections of the states", "program": "our DFT code", "known_error": "In our tests on 61 crystals, our DFT code and VASP agreed within 0.05 eV on a centre and 1 point on a share nine times in ten, but another choice of orbitals often changes a share by 10 to 60% of itself, and typically moves a centre by 0.1 eV, or by 0.3 for an early metal's d and 0.7 for a metal's p."}, "notes": ["Our DFT code projects the states on free atoms' orbitals, made orthogonal by Löwdin's method, and our own script averages over energy, so counts and shares are approximate.", "A shell's centre is the mean energy of the middle 80% of its filled states, over all its element's atoms, and its marks are the means around their 10% and 90% points. Its count includes its share of the bonds, so a formally empty shell has one too.", "Energies are from the valence-band top, and states are counted down to −17 eV. A shell may have gaps between its marks, so its centre is a mean and needn't be a level. Weight in a distant band can pull a mark far out, and the centre too.", "The shares of the highest filled and the lowest empty state are means over any states that are degenerate with them. Those within 0.3 eV can differ, since a flatter band nearby can outweigh that state.", "The rest of the states lies in shells that aren't named, such as most elements' outer s, or in no orbital, as between the atoms. Most metals' empty p shells aren't projected on, so their neighbours' counts and shares take in part of that weight.", "The empty d shells of Sr and Ca are projected on for the shares, and not for the counts.", "The d shells of Sr and Ca are wide enough to take in part of the neighbours' states, so their weight in the filled states can be too high."], "values": {"filled_shells": {"Si 3p": {"electrons_per_atom": 4.4, "centre_eV": -0.99, "lower_mark_eV": -2.1, "upper_mark_eV": -0.4}}, "shares_within_0.3_eV_of_the_valence_band_top_percent": {"Si 3p": 67, "Ca 3d": 22, "Sr 4d": 7, "the rest": 4}, "shares_within_0.3_eV_of_the_conduction_band_bottom_percent": {"Ca 3d": 49, "Sr 4d": 28, "Si 3p": 6, "the rest": 17}, "shares_of_the_highest_filled_state_percent": {"Si 3p": 62, "Ca 3d": 32, "Sr 4d": 4, "the rest": 2}, "shares_of_the_lowest_empty_state_percent": {"Ca 3d": 50, "Sr 4d": 30, "Si 3p": 2, "the rest": 19}}, "structure": {"cell": {"a": 4.876, "b": 9.045, "c": 7.881}, "sites": [["Sr", "2a", 0, 0.0704, 0], ["Ca", "2a", 0, 0.3294, 0.3695], ["Ca", "2b", 0.5, 0.1801, 0.6691], ["Ca", "2b", 0.5, 0.4265, 0.043], ["Si", "2a", 0, 0.357, 0.7565], ["Si", "2b", 0.5, 0.1485, 0.28]], "relaxed_in": "r²SCAN", "starting_structure": "a calculated one from the Alexandria database"}, "ground_state": {"method": "r²SCAN", "program": "our DFT code", "energy_above_hull_meV_per_atom": 6, "magnetic_order": "none"}, "notes_on_the_results": {"notes": ["The remaining notes are on the crystal's structure and ground state.", "At its size, the gap in r²SCAN is typically 20 to 40% too narrow, by our tests, and can be under half the real one."]}, "run_times": {"this_property": ["Our DFT code, r²SCAN single point with density of states, 2 runs (12 atoms, 96 k-points, 504-point k-mesh for the density of states): 39 to 45 s each on 16 vCPUs (AMD EPYC).", "Of these, the runs added for the analysis of the shells (methods run: r²SCAN) used 10 vCPU-minutes.", "Of these, the runs added for the analysis of the band edges (methods run: r²SCAN) used 12 vCPU-minutes.", "A calculation may also rest on runs that weren't added for it."]}}